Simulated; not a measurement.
{"formula": "Hf(AsO4)F", "space_group": "C2/m", "property": "effective masses", "method": {"name": "r²SCAN without spin–orbit coupling or phonons, as the bare bands' conductivity masses, averaged over each edge's carriers at 300 K", "program": "The DFT code and BoltzTraP2 26.3.1", "known_error": "We have no test on bands as narrow as its holes', whose masses depend strongly on the functional, and whose real carriers often hop as small polarons, while in our tests the electrons' masses of 12 semiconductors were 8% off HSE06's."}, "notes": ["A carrier's mass is the harmonic mean over directions.", "The distance to the next band is the least at one k-point, among the states within 0.1 eV of the edge.", "Coordinates of k are in the reciprocal axes of the conventional cell.", "The remaining notes are on the crystal's structure and ground state.", "The gap in r²SCAN is typically 20 to 30% too narrow, by our tests."], "values": {"electron_mass_mₑ": 1.1, "electron_masses_by_direction_mₑ": {"along b": 0.99, "at 4° from [101]": 1.0, "at 15° from [10−1]": 1.4}, "electron_density_of_states_mass_mₑ": 1.7, "effective_density_of_conduction_states_at_300_K_per_cm3": 5.4e+19, "conduction_bottom_at": "Γ", "distance_to_the_next_conduction_band_eV": 0.35, "hole_mass_mₑ": 7.1, "hole_masses_by_direction_mₑ": {"normal to the ab plane": 3.4, "along a": 12, "along b": 20}, "hole_density_of_states_mass_mₑ": 16, "effective_density_of_valence_states_at_300_K_per_cm3": 1.6e+21, "valence_top_at": "near k = (0.33, 0.58, −0.13)", "distance_to_the_next_valence_band_eV": 0.04}, "structure": {"cell": {"a": 8.796, "b": 6.658, "c": 6.416, "beta": 107.49}, "sites": [["Hf", "4i", 0.2153, 0, 0.1179], ["As", "4i", 0.3503, 0, 0.7064], ["O", "4i", 0.2308, 0, 0.4533], ["O", "4i", 0.4565, 0, 0.2644], ["O", "8j", 0.1962, 0.3142, 0.1401], ["F", "4i", 0.0239, 0, 0.8335]], "relaxed_in": "r²SCAN", "starting_structure": "a calculated one from the Alexandria database"}, "ground_state": {"method": "r²SCAN", "program": "dft", "energy_above_hull_meV_per_atom": 0, "magnetic_order": "none"}, "run_times": {"this_property": ["r²SCAN single point with band energies, 5 runs (14 atoms, 48 k-points): from 9 s (bands at 93 k-points) to 21 s (bands at 320 k-points) on 16 vCPUs (AMD EPYC), summing to 72 s.", "r²SCAN single point with band energies (14 atoms, 48 k-points, bands at 1 k-point): 9 s on 4 vCPUs (AMD EPYC).", "BoltzTraP2, band interpolation and Boltzmann transport (14 atoms, 7 bands, 619 irreducible k-points): 11 s on 4 vCPUs (Intel Xeon).", "Together these used 21 vCPU-minutes."]}}